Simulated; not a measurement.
{"formula": "Cu7Ag", "space_group": "P4/mmm", "property": "Raman spectrum", "method": {"name": "harmonic modes at Γ, from force constants by perturbation theory in r²SCAN", "program": "The DFT code, with our own scripts for the modes and their symmetries", "known_error": "In our tests on 8 metals, half of 23 measured Raman lines were met within 2.1%, but three were 13 to 15% off."}, "notes": ["The lines' areas aren't calculated.", "The k-points can move a metal's low modes far: in our tests a denser mesh raised one by half in one metal, and made a large imaginary one real in another."], "caution": "Some of these results are doubtful; see the notes after them.", "structure": {"cell": {"a": 3.662, "c": 7.274}, "sites": [["Cu", "1a", 0, 0, 0], ["Cu", "1b", 0, 0, 0.5], ["Cu", "1c", 0.5, 0.5, 0], ["Cu", "4i", 0, 0.5, 0.2372], ["Ag", "1d", 0.5, 0.5, 0.5]], "relaxed_in": "r²SCAN", "starting_structure": "a calculated one from the Open Quantum Materials Database"}, "values": {"lines_allowed_by_symmetry": 4, "strongest_line_cm-1": null, "strongest_line_percent_of_area": null, "strongest_line_efficiency_1e-9_per_cm_per_sr": null, "total_efficiency_1e-9_per_cm_per_sr": null, "lines": [{"frequency_cm-1": 123, "symmetry": "Eg", "kinetic_energy_and_motion": "Cu 100%"}, {"frequency_cm-1": 172, "symmetry": "B1g", "kinetic_energy_and_motion": "Cu 100%"}, {"frequency_cm-1": 183, "symmetry": "A1g", "kinetic_energy_and_motion": "Cu 100%"}, {"frequency_cm-1": 193, "symmetry": "Eg", "kinetic_energy_and_motion": "Cu 100%"}], "optical_modes_by_where_symmetry_allows_them": {"Raman": "A1g + B1g + 2Eg", "infrared": "4A2u + 5Eu", "neither Raman nor infrared": "B2u"}}, "ground_state": {"method": "r²SCAN", "program": "dft", "energy_above_hull_meV_per_atom": 57, "magnetic_order": "none"}, "notes_on_the_results": {"notes": ["In r²SCAN the crystal has no gap, so any laser would be in resonance.", "A separate calculation of its harmonic spectrum, by frozen waves, found no imaginary mode at its own wavevectors.", "The remaining notes are on the crystal's structure and ground state.", "Another structure of this formula, one from OQMD in space group Pmmm, lies 6 meV per atom below the crystal."]}, "run_times": {"this_property": ["r²SCAN DFPT Γ-point phonons with their ground state (8 atoms, 968 k-points): 26 min on 16 vCPUs (Intel Xeon)."]}}